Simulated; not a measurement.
{"title": "GeH₂(g) + H* → GeH₃*, at a surface Si atom that is rebonded to a step on H-covered Si(001)-2×1 with rebonded SB steps", "sort": "insertion in a surface bond", "process": "epitaxy on Si from the vapour, or its doping, pretreatment or contamination", "equation": "GeH₂(g) + H* → GeH₃*", "surface": "H-covered Si(001)-2×1 with rebonded SB steps: a strip of the top layer, three dimers long, that repeats every eight surface spacings. The steps cross its dimer rows, and the lower terrace's first atoms are bonded to their edges. Each dangling bond bears H. The site is a surface Si atom that is rebonded to a step. In the equation, * marks a group on the surface.", "molecules": ["germylene"], "series": [{"series": "insertion in a surface bond, as the face changes (reaction: GeH₂(g) + H* → GeH₃*; crystal: Si; cover of the other sites: H)", "what_changes": "the face", "here": "(001)-2×1 with rebonded SB steps, at a surface Si atom that is rebonded to a step"}, {"series": "insertion in a surface bond, as the reaction changes (crystal: Si; face: (001)-2×1 with rebonded SB steps; cover of the other sites: H; at a surface Si atom that is rebonded to a step)", "what_changes": "the reaction", "here": "GeH₂(g) + H* → GeH₃*"}], "method": {"slab": "The slab has 7 atomic layers, and was built at the bulk's r²SCAN+rVV10 lattice constants. Its lowest two layers are held, as is the underside's ending of H. The top's reconstruction and cover were chosen, and weren't tested against others. For this record DFT relaxed all but the 128 held atoms of the slab's 296 (Si₂₀₄H₉₂), in a periodic cell of 15.37 by 30.75 Å at 90° (4.73 nm²) that is 25 Å high.", "dft": "Plane-wave PAW DFT in our DFT code, with a cutoff of 510 eV (around which the plane waves fade out), the single k-point (0.25, 0.25), Gaussian smearing of 0.02 eV and a dipole correction. Each gas is one molecule in a box, at the same cutoff. Structures were converged on r²SCAN+rVV10's own forces, to 0.03 eV/Å unless a doubt says otherwise, by our optimiser, in which a learned potential only chooses the next point. Each energy is then a single point with a search for lower electronic states, magnetic ones included. The values in HSE06-D3(BJ), rev-vdW-DF2, RPBE and ωB97M-V are such single points on r²SCAN+rVV10's structures, and not those methods' own minima or saddles. RPBE has no dispersion term, so can put a state that dispersion binds, as it does a large adsorbed molecule, far too high.", "search": "Paths were searched with the potential PET-MAD (PET-MAD-S 1.6, learned from r²SCAN without spin), with D3(BJ) added. From 1 choice of reacting atoms it relaxed 111 poses with the bonds half made, tried to climb from 16 of them to saddles, and drove the bonds from 10 other starts, and found 23 paths, repeats included. 4 of the lowest paths were then tried in DFT. The record gives one that runs downhill from the gas if there is one, and otherwise the lowest, preferring those without side reactions. Each saddle has a negative curvature in DFT, and was followed down on both sides. A lower path, or another reaction altogether, may exist. Any barrier between the gas and the path's start wasn't searched for in DFT.", "clusters": "A value “on a cluster” is the slab's in ωB97M-V, plus the named method's less ωB97M-V's on H16GeSi5, which is cut from each structure around the reacting atoms, with H on its 12 cut bonds. A gas is its own cluster. Those runs are our DFT code's, all-electron and scalar-relativistic, with the functionals in x2c-TZVPPall with added diffuse functions, and with no counterpoise correction. CCSD(T) is on restricted Hartree–Fock orbitals, with a frozen core and frozen natural orbitals, in x2c-TZVPPall, and MP2 adds the step to x2c-QZVPPall with diffuse functions, without extrapolating. Whatever the cluster leaves out, such as most of a molecule's binding by dispersion, stays the hybrid's. As a test of the cut, the change from r²SCAN+rVV10 to ωB97M-V in the barrier differs by 0.04 eV between cluster and slab, or 19% of that value.", "zero_point_terms": "They are harmonic, from the vibrations of 9 atoms at and around the reacting bonds, with all the others held. Each is for r²SCAN+rVV10's own states, and needn't suit a method whose value is between others.", "warnings": "The optimiser's points go through the program's interface for dynamics, which can warn of a trajectory's energy whenever the search jumps to an unrelated structure. A real change of electronic state at a given structure shows against its single point, and is then listed as a doubt."}, "known_errors": ["This sort of step hasn't been checked against measurements. Where 17 of our saddles' energies from the gas were set against experiments, mostly for small molecules on silicon and metals, r²SCAN+rVV10 was off by 0.38 eV on average (70% of their mean size), and too low in 16. On the same structures the error was 0.30 eV (55%) in rev-vdW-DF2, 0.28 eV (51%) in RPBE.", "In 94 random steps of this kind, a second search with two to four times the tries found a path more than 0.1 eV lower, or one with no barrier, in 6, where barriers averaged 1.0 eV. Six slower ones hadn't ended, and neither search can find a mechanism that wasn't among its routes.", "On our structures, mostly of non-metals, VASP's single points repeated 133 of r²SCAN+rVV10's barriers to 0.008 eV on average (1% of their mean size), and 159 reaction energies to 0.012 eV (1%). A finer k-mesh moved such values by under 0.01 eV on average (under 1%), and by 0.17 eV at most.", "Energies are electronic ones, extrapolated to no smearing, with no zero-point, thermal or entropy terms and no spin–orbit coupling. They hold for this slab and coverage, and the slab's size wasn't varied for this case."], "reacting_bonds": {"site_and_mechanism": "the Ge atom enters the Si–H bond", "bonds_to_form": ["Ge297–Si23", "Ge297–H295"], "bonds_to_break": ["Si23–H295"]}, "outcome": "One saddle was found on the path.", "values": [{"quantity": "barrier", "definition": "The energy of the saddle less that of the adsorbed complex. The path itself starts 0.14 eV above the latter, and no barrier between those two was calculated.", "eV": {"r²SCAN+rVV10": 0.22, "CCSD(T) on a cluster": 0.35, "HSE06-D3(BJ)": 0.3, "rev-vdW-DF2": 0.3, "RPBE": 0.09, "ωB97M-V": 0.45}, "agreement": "The slab's 4 methods with dispersion span 0.23 eV, or 105% of r²SCAN+rVV10's value.", "zero_point_term_to_add_eV": {"r²SCAN+rVV10": -0.01}}, {"quantity": "saddle's energy from the gas", "definition": "The energy of the saddle less that of the reactants apart. It's negative where the saddle lies below the gas's level.", "eV": {"r²SCAN+rVV10": -0.83, "CCSD(T) on a cluster": -0.52, "HSE06-D3(BJ)": -0.81, "rev-vdW-DF2": -0.67, "RPBE": -0.29, "ωB97M-V": -0.44}, "agreement": "The slab's 4 methods with dispersion agree on the sign, and span 0.39 eV, or 47% of r²SCAN+rVV10's value. RPBE, without dispersion, has the same sign as r²SCAN+rVV10.", "zero_point_term_to_add_eV": {"r²SCAN+rVV10": 0.06}}, {"quantity": "reverse barrier", "definition": "The energy of the saddle less that of the path's end.", "eV": {"r²SCAN+rVV10": 1.44, "CCSD(T) on a cluster": 1.58, "HSE06-D3(BJ)": 1.5, "rev-vdW-DF2": 1.33, "RPBE": 1.39, "ωB97M-V": 1.56}, "agreement": "The slab's 4 methods with dispersion span 0.23 eV, or 16% of r²SCAN+rVV10's value.", "zero_point_term_to_add_eV": {"r²SCAN+rVV10": -0.07}}, {"quantity": "adsorption energy", "definition": "The energy of the adsorbed complex less that of the reactants apart. It's negative where the gas binds, before it reacts. Only places near the reacting sites were searched.", "eV": {"r²SCAN+rVV10": -1.05, "CCSD(T) on a cluster": -0.86, "HSE06-D3(BJ)": -1.11, "rev-vdW-DF2": -0.97, "RPBE": -0.38, "ωB97M-V": -0.88}, "agreement": "The slab's 4 methods with dispersion agree on the sign, and span 0.23 eV, or 22% of r²SCAN+rVV10's value. RPBE, without dispersion, has the same sign as r²SCAN+rVV10.", "zero_point_term_to_add_eV": {"r²SCAN+rVV10": 0.07}}, {"quantity": "reaction energy", "definition": "The energy of the path's end less that of the reactants apart. It's negative where the step releases energy. The product is the minimum in which this path ends, and may not be the lowest.", "eV": {"r²SCAN+rVV10": -2.27, "CCSD(T) on a cluster": -2.09, "HSE06-D3(BJ)": -2.31, "rev-vdW-DF2": -1.99, "RPBE": -1.67, "ωB97M-V": -2.0}, "agreement": "The slab's 4 methods with dispersion agree on the sign, and span 0.32 eV, or 14% of r²SCAN+rVV10's value. RPBE, without dispersion, has the same sign as r²SCAN+rVV10.", "zero_point_term_to_add_eV": {"r²SCAN+rVV10": 0.13}}], "rate_constants": {"about": "log₁₀ of rates in s⁻¹ over one saddle at one site, by harmonic transition-state theory. Each takes its method's energies, and r²SCAN+rVV10's quantum vibrations of the atoms that the zero-point terms cover, with those under 50 cm⁻¹ raised to that. The spread is that of the methods with dispersion. It isn't the whole error, since tunnelling, other paths, anharmonic motion and the other atoms' entropy are left out. None is given where a barrier is too low for the theory, or from a molecule that the method binds by under 3kT. They haven't been checked against measurements, and aren't rates of growth or etching.", "tables": [{"of": "From the gas over the saddle. It's for a free site and an ideal gas at 1 Torr, and holds while adsorbed molecules mostly desorb again. None is given where they would mostly fill the site.", "rates": [{"celsius": 600, "log10_per_second": {"r²SCAN+rVV10": null, "CCSD(T) on a cluster": null, "HSE06-D3(BJ)": null, "rev-vdW-DF2": null, "RPBE": 3.5, "ωB97M-V": 4.4}}, {"celsius": 800, "log10_per_second": {"r²SCAN+rVV10": null, "CCSD(T) on a cluster": 4.5, "HSE06-D3(BJ)": null, "rev-vdW-DF2": null, "RPBE": 3.4, "ωB97M-V": 4.1}}, {"celsius": 1000, "log10_per_second": {"r²SCAN+rVV10": null, "CCSD(T) on a cluster": 4.2, "HSE06-D3(BJ)": null, "rev-vdW-DF2": null, "RPBE": 3.3, "ωB97M-V": 3.9}}]}, {"of": "From the adsorbed complex over the saddle. The molecule can desorb instead, so this doesn't rank gases by how readily they react.", "rates": [{"celsius": 400, "log10_per_second": {"r²SCAN+rVV10": 11.0, "CCSD(T) on a cluster": 10.0, "HSE06-D3(BJ)": 10.4, "rev-vdW-DF2": 10.4, "RPBE": 11.9, "ωB97M-V": 9.3}, "spread_in_decades": 1.7}, {"celsius": 600, "log10_per_second": {"r²SCAN+rVV10": 11.4, "CCSD(T) on a cluster": 10.6, "HSE06-D3(BJ)": 10.9, "rev-vdW-DF2": 10.9, "RPBE": 12.1, "ωB97M-V": 10.1}, "spread_in_decades": 1.3}, {"celsius": 800, "log10_per_second": {"r²SCAN+rVV10": 11.6, "CCSD(T) on a cluster": 11.0, "HSE06-D3(BJ)": 11.2, "rev-vdW-DF2": 11.2, "RPBE": 12.2, "ωB97M-V": 10.6}, "spread_in_decades": 1.0}, {"celsius": 1000, "log10_per_second": {"r²SCAN+rVV10": 11.8, "CCSD(T) on a cluster": 11.3, "HSE06-D3(BJ)": 11.4, "rev-vdW-DF2": 11.5, "RPBE": null, "ωB97M-V": 10.9}, "spread_in_decades": 0.9}]}, {"of": "Backwards from the path's end over the saddle.", "rates": [{"celsius": 400, "log10_per_second": {"r²SCAN+rVV10": 2.3, "CCSD(T) on a cluster": 1.3, "HSE06-D3(BJ)": 1.9, "rev-vdW-DF2": 3.2, "RPBE": 2.7, "ωB97M-V": 1.4}, "spread_in_decades": 1.9}, {"celsius": 600, "log10_per_second": {"r²SCAN+rVV10": 4.7, "CCSD(T) on a cluster": 3.9, "HSE06-D3(BJ)": 4.4, "rev-vdW-DF2": 5.4, "RPBE": 5.0, "ωB97M-V": 4.0}, "spread_in_decades": 1.5}, {"celsius": 800, "log10_per_second": {"r²SCAN+rVV10": 6.2, "CCSD(T) on a cluster": 5.6, "HSE06-D3(BJ)": 5.9, "rev-vdW-DF2": 6.8, "RPBE": 6.5, "ωB97M-V": 5.6}, "spread_in_decades": 1.2}, {"celsius": 1000, "log10_per_second": {"r²SCAN+rVV10": 7.3, "CCSD(T) on a cluster": 6.7, "HSE06-D3(BJ)": 7.0, "rev-vdW-DF2": 7.7, "RPBE": 7.5, "ωB97M-V": 6.8}, "spread_in_decades": 1.0}]}]}, "states": {"about": "All of these are r²SCAN+rVV10's, unless a key names another method. An atom's number is its place in the cell, and a bonded neighbour is any atom within about 1.3 times the sum of the covalent radii, which at a saddle can be a mere contact. Energies count from the surface before the step, with any arriving gas far away. An imaginary wavenumber is from DFT's curvature along a direction that the optimiser's model gave, so its size is a lower limit. Stiff vibrations are the harmonic ones above 1300 cm⁻¹, of the atoms around the reacting bonds alone. Bader's charges are left out where their basins were doubtful, and on a slab with covalent bonds between like atoms, where their signs can mislead. Löwdin's are on another scale, and are too positive by the electrons that their orbitals miss, as their mean shows. A slab's gap and edges are those of the whole thin slab at its k-points, surface states and underside included, so they aren't the material's own. Those points omit Γ, so they can overstate even the slab's gap, and serve only to compare states. Where a molecule has no bound empty level, its LUMO is a state of its box. The dipole is the whole cell's, and is positive where its positive end is on top.", "in_order": [{"state": "the surface before the step", "is": "a minimum", "lengths_Å": {"Si23–H295": 1.49}, "stiff_vibrations_per_cm": [2120, 2156], "bonded_neighbours_Å": {"Si23": "H295 1.49, Si55 2.38, Si54 2.40, Si27 2.50", "H295": "Si23 1.49"}, "loewdin_charges_e": {"Si23": 0.17, "H295": -0.04, "mean of all atoms": 0.04}, "gap_eV": {"r²SCAN+rVV10": 1.42, "HSE06-D3(BJ)": 1.85}, "band_edges_from_the_vacuum_eV": {"r²SCAN+rVV10": {"highest_filled": -5.29, "lowest_empty": -3.87}, "HSE06-D3(BJ)": {"highest_filled": -5.52, "lowest_empty": -3.67}}, "dipole_e_Å": 0.47}, {"state": "the arriving gas", "is": "a molecule of GeH₂", "stiff_vibrations_per_cm": [1905, 1916], "bonded_neighbours_Å": {"Ge297": "H298 1.59, H299 1.59"}, "loewdin_charges_e": {"Ge297": 0.25, "mean of all atoms": 0.04}, "homo_lumo_gap_eV": {"r²SCAN+rVV10": 2.47, "HSE06-D3(BJ)": 3.18}}, {"state": "the adsorbed complex", "is": "a minimum off the path, the lowest that was found with the gas whole, which may lie at another site", "energy_eV": -1.05, "lengths_Å": {"Ge297–H287": 1.81, "Ge297–Si19": 3.0}, "stiff_vibrations_per_cm": [1503, 1864, 1870, 2114], "bonded_neighbours_Å": {"Si19": "H287 1.60, Si50 2.34, Si51 2.34, Si15 2.42", "H287": "Si19 1.60, Ge297 1.81", "Ge297": "H298 1.59, H299 1.59, H287 1.81"}, "loewdin_charges_e": {"Si19": 0.23, "H287": -0.05, "Ge297": 0.09, "mean of all atoms": 0.04}, "gap_eV": {"r²SCAN+rVV10": 1.42, "HSE06-D3(BJ)": 1.85}, "dipole_e_Å": 0.36, "other_bonds_since_the_reactants": "H287–Ge297 formed"}, {"state": "the path's start", "is": "a minimum", "energy_eV": -0.91, "lengths_Å": {"Ge297–Si23": 2.6, "Ge297–H295": 1.83, "Si23–H295": 1.6}}, {"state": "the saddle", "is": "a saddle", "energy_eV": -0.83, "lengths_Å": {"Ge297–Si23": 2.41, "Ge297–H295": 1.71, "Si23–H295": 1.8}, "angles_deg": {"H295–Si23–Ge297": 45, "Si23–H295–Ge297": 87}, "imaginary_wavenumber_per_cm": 266, "stiff_vibrations_per_cm": [1518, 2028, 2061, 2119], "bonded_neighbours_Å": {"Si23": "H295 1.80, Ge297 2.41, Si55 2.42, Si54 2.42, Si27 2.49", "H295": "Ge297 1.71, Si23 1.80", "Ge297": "H298 1.54, H299 1.54, H295 1.71, Si23 2.41"}, "loewdin_charges_e": {"Si23": 0.2, "H295": 0.02, "Ge297": 0.06, "mean of all atoms": 0.04}, "gap_eV": {"r²SCAN+rVV10": 1.42, "HSE06-D3(BJ)": 1.85}, "dipole_e_Å": 0.43}, {"state": "the path's end", "is": "a minimum", "energy_eV": -2.27, "lengths_Å": {"Ge297–Si23": 2.37, "Ge297–H295": 1.53, "Si23–H295": 3.25}, "stiff_vibrations_per_cm": [2113, 2122, 2128, 2134], "bonded_neighbours_Å": {"Si23": "Ge297 2.37, Si55 2.39, Si54 2.40, Si27 2.51", "H295": "Ge297 1.53", "Ge297": "H295 1.53, H298 1.53, H299 1.53, Si23 2.37"}, "loewdin_charges_e": {"Si23": 0.06, "H295": -0.03, "Ge297": 0.25, "mean of all atoms": 0.04}, "gap_eV": {"r²SCAN+rVV10": 1.42, "HSE06-D3(BJ)": 1.85}, "dipole_e_Å": 0.46}]}, "structures": {"about": "Positions in Å of the reacting groups and the atoms that hold them, with the vacuum along +z. The slab is periodic in its plane, so two bonded atoms may be printed a cell apart. The minima and saddles are r²SCAN+rVV10's.", "the path's start": "Si23 7.68 10.70 13.70; Si27 7.77 13.17 13.54; Si54 5.74 9.86 12.57; Si55 9.61 9.85 12.52; H295 8.10 10.06 15.10; Ge297 6.78 10.80 16.14; H298 8.05 11.34 16.90; H299 6.81 9.33 16.69", "the saddle": "Si23 7.69 10.69 13.76; Si27 7.76 13.17 13.55; Si54 5.75 9.86 12.56; Si55 9.60 9.85 12.54; H295 8.65 10.29 15.22; Ge297 7.20 10.46 16.11; H298 7.97 11.51 16.95; H299 7.50 9.09 16.74", "the path's end": "Si23 7.71 10.63 13.74; Si27 7.75 13.13 13.56; Si54 5.77 9.88 12.55; Si55 9.61 9.85 12.52; H295 8.95 10.22 16.72; Ge297 7.68 9.82 15.97; H298 6.48 10.38 16.73; H299 7.58 8.29 15.97"}, "run_times": ["relaxations with the learned potential PET-MAD and D3(BJ) (296 atoms): 41 s on 8 vCPUs (AMD EPYC).", "search for the step's paths with the learned potential PET-MAD and D3(BJ) (299 atoms): 2,966 s on 16 vCPUs (Intel Xeon).", "r²SCAN+rVV10 relaxation in our DFT code, with the learned potential PET-MAD choosing the steps, 4 runs (296 to 299 atoms): 129 to 552 s each on 16 vCPUs (AMD EPYC).", "a run of our DFT code that needed more memory, 9 runs (296 to 299 atoms): 168 to 392 s each on 16 vCPUs (AMD EPYC, Intel Xeon).", "r²SCAN+rVV10 single point in our DFT code, with a search for lower electronic states, 7 runs (296 to 299 atoms): 204 to 390 s each on 32 vCPUs (AMD EPYC, Intel Xeon).", "r²SCAN+rVV10 relaxation of a molecule in our DFT code, with the learned potential PET-MAD choosing the steps (3 atoms): 18 s on 8 vCPUs (AMD EPYC).", "r²SCAN+rVV10 single point of a molecule in our DFT code, with a search for lower electronic states (3 atoms): 21 s on 8 vCPUs (AMD EPYC).", "r²SCAN+rVV10 search for saddles and their ends in our DFT code, with the learned potential PET-MAD choosing the steps (299 atoms): 5,029 s on 16 vCPUs (AMD EPYC).", "rev-vdW-DF2 single point of a molecule in our DFT code, with a search for lower electronic states (3 atoms): 18 s on 8 vCPUs (AMD EPYC).", "RPBE single point of a molecule in our DFT code, with a search for lower electronic states (3 atoms): 14 s on 8 vCPUs (AMD EPYC).", "HSE06-D3(BJ) single point of a molecule in our DFT code, with a search for lower electronic states (3 atoms): 18 s on 8 vCPUs (AMD EPYC).", "ωB97M-V single point of a molecule in our DFT code, with a search for lower electronic states (3 atoms): 42 s on 8 vCPUs (AMD EPYC).", "rev-vdW-DF2 single point in our DFT code, with a search for lower electronic states (296 atoms): 148 s on 32 vCPUs (AMD EPYC).", "RPBE single point in our DFT code, with a search for lower electronic states (296 atoms): 235 s on 16 vCPUs (AMD EPYC).", "HSE06-D3(BJ) single point in our DFT code, with a search for lower electronic states (296 atoms): 47 s on one H200.", "ωB97M-V single point in our DFT code, with a search for lower electronic states (296 atoms): 210 s on one H200.", "rev-vdW-DF2 single points on 3 structures in our DFT code, with a search for lower electronic states (299 atoms): 866 s on 32 vCPUs (Intel Xeon).", "RPBE single points on 3 structures in our DFT code, with a search for lower electronic states (299 atoms): 781 s on 16 vCPUs (AMD EPYC).", "HSE06-D3(BJ) single points on 3 structures in our DFT code, with a search for lower electronic states (299 atoms): 133 s on one H200.", "ωB97M-V single points on 3 structures in our DFT code, with a search for lower electronic states (299 atoms): 624 s on one H200.", "r²SCAN+rVV10 force constants by finite differences in our DFT code, 4 runs (296 to 299 atoms): 1,314 to 3,363 s each on 16 vCPUs (AMD EPYC, Intel Xeon).", "r²SCAN+rVV10 force constants by finite differences in our DFT code (3 atoms): 59 s on 8 vCPUs (Intel Xeon).", "single points of a molecule or a capped cluster in HSE06-D3(BJ), ωB97M-V, r²SCAN+rVV10, in a triple-zeta basis, in our DFT code, 5 runs (3 to 22 atoms): 6 to 24 s each on 8 vCPUs (AMD EPYC, Intel Xeon).", "CCSD(T) of a molecule or a capped cluster in a triple-zeta basis, with MP2 in a quadruple-zeta one, in our DFT code, 2 runs (3 to 19 atoms): 8 to 128 s each on 8 vCPUs (AMD EPYC, Intel Xeon).", "CCSD(T) of a molecule or a capped cluster in a triple-zeta basis, with MP2 in a quadruple-zeta one, in our DFT code, 3 runs (22 atoms): 133 to 224 s each on 16 vCPUs (AMD EPYC, Intel Xeon)."]}